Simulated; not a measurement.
{"formula": "AuGe13Si17P", "space_group": "P1", "property": "plasma frequency and Fermi velocity", "method": {"name": "r²SCAN", "program": "The DFT code and BoltzTraP2 26.3.1", "known_error": "In our tests on 28 metals, its plasma frequencies missed the measured ones by 13% in the median and were mostly too high, most of all in the magnets Fe and FeSn, at 1.7 and 2.6 times the measured."}, "notes": ["BoltzTraP2 interpolated the bands from 442 irreducible k-points. The sums over the Fermi surface are at 300 K, without spin–orbit coupling. The plasma frequency is Drude's, unscreened. All electrons are taken to have one mean free path λ, which isn't calculated. Correlations that make electrons heavier are left out."], "caution": "Some of these results are doubtful; see the notes after them.", "values": {"plasma_frequency_eV": 1.0, "rms_fermi_velocity_1e5_m_per_s": 2.65, "resistivity_times_mean_free_path_1e-16_ohm_m2": 152, "lowest_plasma_frequency_eV": 0.51, "highest_plasma_frequency_eV": 1.47, "resistivity_times_mean_free_path_along_best_axis_1e-16_ohm_m2": 77.8, "resistivity_times_mean_free_path_along_worst_axis_1e-16_ohm_m2": 414}, "structure": {"cell": {"a": 6.831, "b": 10.296, "c": 10.346, "alpha": 80.56, "beta": 83.83, "gamma": 70.84}, "sites": [["Au", "1a", 0.0034, 0.0049, -0.005], ["Ge", "1a", 0.3565, 0.8038, 0.344], ["Ge", "1a", 0.3635, 0.6721, 0.7182], ["Ge", "1a", 0.3692, 0.2925, 0.8546], ["Ge", "1a", 0.4917, 0.6893, 0.9284], ["Ge", "1a", 0.4893, 0.1863, 0.4257], ["Ge", "1a", 0.5046, 0.0543, 0.7997], ["Ge", "1a", 0.4922, 0.5622, 0.3017], ["Ge", "1a", 0.862, 0.3551, 0.6631], ["Ge", "1a", 0.8719, 0.6062, 0.9118], ["Ge", "1a", 0.8796, 0.9657, 0.793], ["Ge", "1a", 0.9882, 0.3609, 0.8744], ["Ge", "1a", 0.9936, 0.1164, 0.6134], ["Ge", "1a", 0.9911, 0.5029, 0.487], ["Si", "1a", 0.3542, 0.5514, 0.1014], ["Si", "1a", 0.3545, 0.1755, 0.2206], ["Si", "1a", 0.3652, 0.0419, 0.599], ["Si", "1a", 0.3649, 0.4213, 0.4762], ["Si", "1a", 0.4893, 0.434, 0.6765], ["Si", "1a", 0.4862, 0.3182, 0.0578], ["Si", "1a", 0.4931, 0.8148, 0.5462], ["Si", "1a", 0.4897, 0.9431, 0.1695], ["Si", "1a", 0.8508, 0.2307, 0.0569], ["Si", "1a", 0.8521, 0.87, 0.1596], ["Si", "1a", 0.8608, 0.7379, 0.5298], ["Si", "1a", 0.8637, 0.1113, 0.4085], ["Si", "1a", 0.8665, 0.4896, 0.2841], ["Si", "1a", 0.9814, 0.8818, 0.3591], ["Si", "1a", 0.9908, 0.7431, 0.729], ["Si", "1a", 0.9869, 0.6354, 0.1143], ["Si", "1a", 0.9865, 0.2574, 0.2429], ["P", "1a", 0.3767, 0.9224, 0.975]], "relaxed_in": "r²SCAN", "starting_structure": "a calculated one from the Open Quantum Materials Database"}, "ground_state": {"method": "r²SCAN", "program": "dft", "energy_above_hull_meV_per_atom": 57, "magnetic_order": "none"}, "notes_on_the_results": {"notes": ["The plasma frequency is 1.47 eV at 2° from [011], 0.78 at 11° from [1−11] and 0.51 at 22° from a, with a root mean square of 1.00. On their own k-mesh, these sums have 0.12 states per eV and atom at the Fermi level.", "The resistivity times λ is 77.8 × 10⁻¹⁶ Ω m² at 2° from [011], 223 at 15° from [01−1] and 414 at 15° from the normal to the bc plane, with a harmonic mean of 152.", "In this method it has few carriers, whose number rests on a slight overlap of the bands, so these figures are only rough."]}, "run_times": {"this_property": ["r²SCAN single point with band energies, 5 runs (32 atoms, 72 k-points): from 2.3 min (bands at 58 k-points) to 6.4 min (bands at 320 k-points) on 16 vCPUs, summing to 18 min.", "BoltzTraP2, band interpolation and Boltzmann transport, 3 runs (32 atoms, 3 bands): from 2 s (58 irreducible k-points) to 3 s (442 irreducible k-points) on 4 vCPUs (Intel Xeon), summing to 7 s.", "Together these used 4.9 vCPU-hours."]}}